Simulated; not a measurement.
{"formula": "AgAlGe2O6", "space_group": "C2/c", "property": "surface energy and band edges", "of": {"face": "(1 1 0)", "termination": "half a plane of O, with half a plane of O at 0.15 Å and Ag at 0.77 Å beneath it as cut"}, "method": {"name": "r²SCAN on a slab, with HSE06 for the band edges that are marked so", "program": "dft", "known_error": "In our tests on ten faces, ionisation energies were on average 0.4 eV off in HSE06 and 0.8 in r²SCAN, and up to 1.1 and 1.7 too low (MgO), and seven faces' affinities 0.3 and 0.4 eV off on average, and up to 0.9 and 1.2; the surface energy is untested."}, "notes": ["The cut parts groups that share a corner in the crystal, and leaves the bridging O on only one of them. Such a face may bond again in a way that wasn't found, and lie much lower.", "The band edges are the crystal's own, and leave out the face's states in the gap.", "The cut isn't flat, but goes round some atoms.", "The cut breaks 2.6 Ag–O (2.26 Å), 2.6 Al–O (1.77 Å) and 2.6 Ge–O (1.75 Å) bonds per nm², besides 7.7 Ag–O (2.68 Å) contacts, for the two new faces together.", "The slab is bare and stoichiometric. A learned potential (PET-OMat) chose its cut and starting positions, from which r²SCAN relaxed it, with its middle held. A reconstruction may have been missed.", "The remaining notes are on the crystal's structure and ground state.", "r²SCAN puts Cu's and Ag's filled d levels too high, so such a compound's gap is typically 0.8 to 1.5 eV too narrow, and can close."], "caution": "Some of these results are doubtful; see the notes after them.", "values": {"surface_energy_J_per_m2": 1.13, "ionisation_energy_eV": 7.82, "electron_affinity_eV": 5.84, "ionisation_energy_hse06_eV": 8.75, "electron_affinity_hse06_eV": 5.51, "gap_at_face_eV": 0.62, "filled_surface_states_above_valence_top_eV": 1.36, "tensile_surface_stress_averaged_over_directions_N_per_m": 1.5, "outer_atoms_move_out_from_slab_middle_A": {"O": -0.27}}, "structure": {"cell": {"a": 9.997, "b": 10.932, "c": 5.432, "beta": 112.04}, "sites": [["Ag", "4e", 0, 0.0978, 0.25], ["Al", "4e", 0, 0.7855, 0.25], ["Ge", "8f", 0.1907, 0.417, 0.1875], ["O", "8f", 0.0928, 0.2894, 0.045], ["O", "8f", 0.1233, 0.1125, 0.6932], ["O", "8f", 0.1537, 0.4577, 0.4688]], "relaxed_in": "r²SCAN", "starting_structure": "a calculated one from the Alexandria database", "slab": {"atoms": 120, "thickness_A": 21.2, "surface_cell": {"a": 8.0, "b": 10.23, "gamma": 108.0}}}, "ground_state": {"method": "r²SCAN", "program": "dft", "energy_above_hull_meV_per_atom": 75, "magnetic_order": "none"}, "notes_on_the_results": {"notes": ["Relaxing moves Ag atoms by up to 1.9 Å, so the values are of a face that has rearranged, and may no longer end as it was cut.", "The surface energy isn't converged with thickness: a thinner slab gives 1.3 J/m².", "The face's states suggest that broken Ge–O bonds are left dangling, and a face that rebonds can have a far lower energy and other band edges.", "The surface stress isn't converged with thickness: a thinner slab gives 1.1 N/m.", "Another cut of this face gives 1.07 J/m²."]}, "run_times": {"this_property": ["The learned potential PET-OMat, first guess at the structure, which DFT may not use (20 atoms): 15 s on 4 vCPUs (AMD EPYC).", "The learned potential PET-OMat, screening and relaxations of candidate slabs, 3 runs (at most 128 atoms): from 3.1 min (1 face) to 16 min (15 faces) on 16 vCPUs, summing to 23 min.", "r²SCAN relaxation in a fixed cell, 8 runs (cell with vacuum): from 49 s (60 atoms, 9 k-points, 8 steps) to 3.2 min (80 atoms, 6 k-points, 16 steps) on 16 vCPUs, summing to 13 min.", "r²SCAN single point, 13 runs: from 17 s (40 atoms, 24 k-points) to 2.1 min (120 atoms, 12 k-points, cell with vacuum) on 16 vCPUs (Intel Xeon), summing to 8.5 min.", "r²SCAN single point, 2 runs (20 atoms, 45 k-points): 18 to 24 s each on 4 vCPUs (Intel Xeon).", "r²SCAN single point with band energies, 4 runs (cell with vacuum): from 73 s (80 atoms, 9 k-points, bands at 20 k-points) to 5.1 min (120 atoms, 12 k-points, bands at 17 k-points) on 16 vCPUs (Intel Xeon), summing to 11 min.", "r²SCAN single point with band energies, 2 runs (20 atoms, bands at 1 k-point): 11 s (36 k-points) and 12 s (24 k-points) on 4 vCPUs (Intel Xeon).", "HSE06 single point with band energies (20 atoms, 36 k-points, bands at 1 k-point): 35 s on 16 vCPUs (Intel Xeon).", "HSE06 single point, 2 runs (80 atoms, cell with vacuum): 4.0 min (4 k-points) and 4.6 min (6 k-points) on 16 vCPUs (Intel Xeon).", "Together these used 17 vCPU-hours.", "These runs were for 4 cuts of its faces together."]}}